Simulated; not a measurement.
{"molecule": "OsO4", "what": "How osmium tetroxide ionises, takes up an electron and breaks into ions, in the gas", "formula": "O4Os", "about": "Each species is calculated as one molecule in vacuum, in its lowest form found. Molecules are chosen to fill series, and some have never been made.", "series": ["The ions of MO4, in the gas", "The ions of OsOₙ, in the gas", "Ions by the loss of O from MO4, in the gas", "Ions by the loss of O from OsOₙ, in the gas"], "method": {"program": "PySCF 2.15.1, with density fitting. Our own code converges most of its orbitals, by direct minimisation, moves the atoms, and does some of its sums in a faster order.", "structures": "Relaxed in ωB97X-D3(BJ) and def2-TZVP (def2-SVP on C and H past 12 atoms), with core potentials beyond Kr, and with diffuse s and p functions for an anion. Differences of its forces gave the harmonic vibrations. Hirshfeld's charges and spins rest on spherical, spin-restricted Hartree–Fock atoms in their ground configurations, with fractional fillings.", "search": "A neutral's shapes, conformers and spins were searched with the learned potential OrbMol-v2, and then with DFT. Each ion was relaxed in its likely spins, first in def2-SVP, from the neutral's structure, from forms that the potential proposed and, with up to 8 atoms, from stretched and bent ones. It's the lowest form that any start reached, even if its bonds changed. Other isomers weren't searched for, and may lie lower.", "energies": "Differences of single points on those structures, with all electrons and scalar relativity (X2C), in x2c-TZVPPall with diffuse s, p and d functions (on H, x2c-TZVPall with a diffuse s). Each electronic state is the lowest found in ωB97X-D3(BJ), and the other methods start from it. Open shells are unrestricted, and so is a singlet where that was found to lower it. The main method is ωB97M-V, whose VV10 term is added after convergence, and B2GP-PLYP is a double hybrid. Each species has the spin that is lowest in ωB97M-V, unless all three other functionals put another lower. PBE0, and r²SCAN more so, tend to spread a hole or an extra electron too widely, which makes such ions too stable. An anion counts only if it holds its electron, in ωB97M-V and at its own structure, since the energy of one that doesn't depends on the basis.", "CCSD(T)": "On BHandHLYP's determinant of the same state, in x2c-QZVPPall with diffuse s to f functions (on H, x2c-TZVPPall with diffuse s and p). The empty orbitals are cut to the natural ones with fillings over about 10⁻⁴, and MP2 adds the rest. The valence is correlated, with the outer core of groups 1 to 12 and the filled d shell of groups 13 and 14. It isn't extrapolated to a complete basis.", "shared_terms": "Every method's value includes the same spin–orbit shift, from two-component X2C with Boettger's screening, in a split-valence basis, with 30% exact and 70% non-collinear Slater exchange, whose spin part is scaled where a transition metal's spin would otherwise change. In tests that scaling itself lowered a state by up to 0.14 eV (2% of an ionisation energy), and which states had it isn't recorded. The shift can also miss much of a degenerate level's lowering, which matters most in small radicals of heavy metals. Adiabatic values and thresholds are for 0 K, with the same unscaled zero-point energies. Vertical ones have none. An affinity is positive where the anion lies below the neutral.", "neutrals_whose_search_was_refined_in_PBE0-D3(BJ)_in_dft": ["OsO4", "OsO3"]}, "checks_against_measurements": ["On 24 measured vertical ionisation energies of transition metals' compounds (d⁰ and d¹⁰ halides and oxides, metallocenes and two carbonyls), ωB97M-V is off by a mean of 0.22 eV (2.3%), which passes the limit of 5% that was set beforehand, as do its trends. Its mean signed error is -0.7%, and its largest is 0.64 eV. Its differences between related molecules are 32% off, and 27 of the 30 that are clearly not zero have the right sign. The other methods' mean errors are PBE0-D3(BJ) 3.5% on 24, r²SCAN-D4 4.2% on 24, B2GP-PLYP-D3(BJ) 4.2% on 24, CCSD(T) 1.6% on 16.", "On 23 measured adiabatic ionisation energies of transition metals' compounds (small oxides, carbonyls, Cp compounds and three monofluorides), ωB97M-V is off by a mean of 0.22 eV (2.9%), which passes the limit of 5% that was set beforehand, as do its trends. It had no case like this one, so this counts as unchecked.", "On 36 measured adiabatic electron affinities of transition metals' compounds (mostly oxides and carbonyls, with only two halides), ωB97M-V is off by a mean of 0.20 eV (9.8%), which passes the limit of 12% that was set beforehand, as do its trends. It had no case like this one, so this counts as unchecked.", "On 14 measured vertical detachment energies (two thirds of them of metal halides' closed-shell anions), ωB97M-V is off by a mean of 0.13 eV (2.7%), but that is too few to judge. It gave no value for 1 more. Its mean signed error is -2.0%, and its largest is 0.22 eV. Its differences between related molecules are 17% off, and 5 of the 5 that are clearly not zero have the right sign. The other methods' mean errors are PBE0-D3(BJ) 11.1% on 14, r²SCAN-D4 15.0% on 14, B2GP-PLYP-D3(BJ) 5.4% on 14, CCSD(T) 1.2% on 14.", "On 16 measured thresholds of dissociative ionisation (of halomethanes, three hydrides and three carbonyls), ωB97M-V is off by a mean of 0.25 eV (2.1%), which passes the limit of 3% that was set beforehand, as do its trends. It had no case like this one, so this counts as unchecked.", "Vertical affinities and the other thresholds have no check of their own."], "check_of_the_search": "120 of these molecules, of up to 25 atoms, were drawn at random and calculated again from other starts, with twice the search. Of 63 main-group ones, 59 kept their ionisation energies and adiabatic affinity within 0.05 eV (about 0.5% of an ionisation energy), and in 1 a value changed by over 0.2 eV or only one search found the ion. Of 57 with a transition metal, 54 kept their ionisation energies and adiabatic affinity within 0.05 eV (about 0.5% of an ionisation energy), and in none a value changed by over 0.2 eV or only one search found the ion.", "check_in_a_second_code": "Psi4 1.11 repeated ωB97M-V's single points for 56 small molecules drawn at random, from its own first guess and with no search for the electronic state. Of 99 adiabatic ionisation energies and affinities, 88 agree within 0.02 eV (about 0.2% of an ionisation energy, or 1% of an affinity), and 9 differ by over 0.1 eV. In 8 of those Psi4's total energies are the higher, as they would be if it stopped in a higher state. The median difference is 0.3 meV. ", "doubts": ["Some of these results are doubtful; see the notes after them."], "ionisation": {"vertical_ionisation_energy": {"eV": {"ωB97M-V": 12.74, "PBE0-D3(BJ)": 12.64, "r²SCAN-D4": 12.55, "B2GP-PLYP-D3(BJ)": 13.32, "CCSD(T)": 12.77}, "agreement": "They agree on its sign, and span 0.77 eV (6% of ωB97M-V's).", "of_which_eV": {"spin–orbit": 0.0}}, "adiabatic_ionisation_energy": {"eV": {"ωB97M-V": 12.4, "PBE0-D3(BJ)": 12.36, "r²SCAN-D4": 12.31, "B2GP-PLYP-D3(BJ)": 13.09, "CCSD(T)": 12.49}, "agreement": "They agree on its sign, and span 0.78 eV (6% of ωB97M-V's).", "of_which_eV": {"zero-point": -0.06, "spin–orbit": 0.01}}, "the_ion's_relaxation_from_the_neutral's_structure_in_ωB97M-V_eV": -0.3, "the_orbital_that_is_emptied_in_ωB97M-V": {"percent_on": {"O 2p": 99}, "rms_radius_Å": 1.6, "without_that_electron_it_is_a": "doublet"}}, "attachment": {"vertical_electron_affinity": {"eV": {"ωB97M-V": 2.12, "PBE0-D3(BJ)": 1.91, "r²SCAN-D4": 1.53, "B2GP-PLYP-D3(BJ)": 1.27, "CCSD(T)": 1.55}, "agreement": "They agree on its sign, and span 0.85 eV (40% of ωB97M-V's).", "of_which_eV": {"spin–orbit": 0.04}}, "adiabatic_electron_affinity": {"eV": {"ωB97M-V": 2.46, "PBE0-D3(BJ)": 2.28, "r²SCAN-D4": 2.05, "B2GP-PLYP-D3(BJ)": 1.9, "CCSD(T)": 2.13}, "agreement": "They agree on its sign, and span 0.56 eV (23% of ωB97M-V's).", "of_which_eV": {"zero-point": 0.05, "spin–orbit": 0.0}}, "anion's_vertical_detachment_energy": {"eV": {"ωB97M-V": 2.92, "PBE0-D3(BJ)": 2.69, "r²SCAN-D4": 2.3, "B2GP-PLYP-D3(BJ)": 1.88, "CCSD(T)": 2.22}, "agreement": "They agree on its sign, and span 1.04 eV (36% of ωB97M-V's).", "of_which_eV": {"spin–orbit": 0.04}}, "the_ion's_relaxation_from_the_neutral's_structure_in_ωB97M-V_eV": -0.32, "the_extra_electron's_orbital_in_the_relaxed_anion_in_ωB97M-V": {"percent_on": {"O 2p": 55, "Os 5d": 41}, "rms_radius_Å": 1.6, "without_that_electron_it_is_a": "singlet"}}, "breaking": {"a_threshold_is": "The least energy that an electron has to bring, for two parts at rest in their lowest forms. An ion can appear later than that, since no barrier or rate of breaking is calculated, and attachment happens only at the molecule's resonances, which aren't calculated either. A negative threshold means that the step gives out energy. To break a bond into neutrals or an ion pair, an electron usually has to excite the molecule first, which can take several eV more than the energy given. Only the breaks that are listed were calculated, and another, such as one within a ligand or the loss of H2 or HX, may need less.", "breaks": [{"parts": [{"species": "OsO3", "name": "osmium trioxide", "spins": {"OsO3": "singlet", "OsO3⁺": "doublet", "OsO3⁻": "doublet"}, "in_ωB97M-V_eV": {"adiabatic ionisation energy": 11.37, "adiabatic electron affinity": 2.51}}, {"species": "O", "name": "oxygen atom", "spins": {"O": "triplet", "O⁺": "quartet", "O⁻": "doublet"}, "in_ωB97M-V_eV": {"adiabatic ionisation energy": 13.79, "adiabatic electron affinity": 1.47}}], "thresholds": [{"bond dissociation energy at 0 K": "OsO4 → OsO3 + O", "eV": {"ωB97M-V": 4.06, "PBE0-D3(BJ)": 4.48, "r²SCAN-D4": 5.09, "B2GP-PLYP-D3(BJ)": 4.81, "CCSD(T)": 4.43}, "agreement": "They agree on its sign, and span 1.03 eV (25% of ωB97M-V's).", "of_which_eV": {"zero-point": -0.12, "spin–orbit": 0.0}}, {"dissociative ionisation": "e⁻ + OsO4 → OsO3⁺ + O + 2 e⁻", "eV": {"ωB97M-V": 15.43, "PBE0-D3(BJ)": 15.61, "r²SCAN-D4": 15.99, "B2GP-PLYP-D3(BJ)": 16.19, "CCSD(T)": 15.55}, "agreement": "They agree on its sign, and span 0.76 eV (5% of ωB97M-V's).", "of_which_eV": {"zero-point": -0.11, "spin–orbit": -0.01}, "dissociation_energy_of_OsO4⁺_into_these_in_ωB97M-V_eV": 3.03}, {"dissociative ionisation": "e⁻ + OsO4 → OsO3 + O⁺ + 2 e⁻", "eV": {"ωB97M-V": 17.85, "PBE0-D3(BJ)": 18.31, "r²SCAN-D4": 18.78, "B2GP-PLYP-D3(BJ)": 18.46, "CCSD(T)": 17.94}, "agreement": "They agree on its sign, and span 0.93 eV (5% of ωB97M-V's).", "of_which_eV": {"zero-point": -0.12, "spin–orbit": 0.0}, "dissociation_energy_of_OsO4⁺_into_these_in_ωB97M-V_eV": 5.45}, {"dissociative attachment": "e⁻ + OsO4 → OsO3⁻ + O", "eV": {"ωB97M-V": 1.55, "PBE0-D3(BJ)": 2.01, "r²SCAN-D4": 2.72, "B2GP-PLYP-D3(BJ)": 2.62, "CCSD(T)": 2.12}, "agreement": "They agree on its sign, and span 1.17 eV (75% of ωB97M-V's).", "of_which_eV": {"zero-point": -0.16, "spin–orbit": 0.01}, "dissociation_energy_of_OsO4⁻_into_these_in_ωB97M-V_eV": 4.01}, {"dissociative attachment": "e⁻ + OsO4 → OsO3 + O⁻", "eV": {"ωB97M-V": 2.6, "PBE0-D3(BJ)": 3.11, "r²SCAN-D4": 3.6, "B2GP-PLYP-D3(BJ)": 3.43, "CCSD(T)": 3.04}, "agreement": "They agree on its sign, and span 1.00 eV (38% of ωB97M-V's).", "of_which_eV": {"zero-point": -0.12, "spin–orbit": 0.0}, "dissociation_energy_of_OsO4⁻_into_these_in_ωB97M-V_eV": 5.06}, {"ion pair": "e⁻ + OsO4 → OsO3⁺ + O⁻ + e⁻", "eV": {"ωB97M-V": 13.96, "PBE0-D3(BJ)": 14.25, "r²SCAN-D4": 14.5, "B2GP-PLYP-D3(BJ)": 14.81, "CCSD(T)": 14.16}, "agreement": "They agree on its sign, and span 0.85 eV (6% of ωB97M-V's).", "of_which_eV": {"zero-point": -0.11, "spin–orbit": -0.01}}]}], "notes": ["In ωB97M-V the lowest dissociative ionisation here is e⁻ + OsO4 → OsO3⁺ + O + 2 e⁻, at 15.43 eV. It's the lowest in the other methods too.", "In ωB97M-V the lowest dissociative attachment here is e⁻ + OsO4 → OsO3⁻ + O, at 1.55 eV. It's the lowest in the other methods too."]}, "structures": [{"species": "OsO4", "spin": "singlet", "in_ωB97X-D3(BJ)": {"parts": [{"part": "Os", "count": 1, "Hirshfeld_charge_e": 0.97}, {"part": "O", "count": 4, "distances_Å": {"Os–O": 1.685}, "Hirshfeld_charge_e": -0.24}], "angles_degrees": {"O–Os–O": [109, 110]}, "zero_point_energy_eV": 0.371, "harmonic_wavenumbers_cm⁻¹": "351 352 353 357 358 1044 1045 1045 1086", "atoms_Å": "Os 0.000 0.000 0.000; O 1.352 -0.820 -0.582; O 0.365 1.637 0.166; O -0.439 -0.633 1.498; O -1.279 -0.183 -1.082"}}, {"species": "OsO4⁺", "spin": "doublet", "⟨S²⟩_in_ωB97M-V": 0.84, "starts_relaxed": {"by the learned potential": 20, "by DFT": 8}, "in_ωB97X-D3(BJ)": {"parts": [{"part": "Os", "count": 1, "Hirshfeld_charge_e": 1.15, "Hirshfeld_spin": -0.12}, {"part": "O", "count": 1, "distances_Å": {"Os–O": 1.697}, "Hirshfeld_charge_e": -0.02, "Hirshfeld_spin": 0.43}, {"part": "O", "count": 1, "distances_Å": {"Os–O": 1.805}, "Hirshfeld_charge_e": 0.03, "Hirshfeld_spin": 0.83}, {"part": "O", "count": 2, "distances_Å": {"Os–O": 1.659}, "Hirshfeld_charge_e": -0.08, "Hirshfeld_spin": -0.07}], "angles_degrees": {"O–Os–O": [101, 111]}, "zero_point_energy_eV": 0.311, "harmonic_wavenumbers_cm⁻¹": "184 280 289 332 350 449 915 1091 1124", "atoms_Å": "Os 0.000 0.000 0.000; O 0.856 -1.440 -0.269; O -0.715 0.297 -1.630; O 1.017 1.238 0.428; O -1.193 -0.207 1.134"}}, {"species": "OsO4⁻", "spin": "doublet", "⟨S²⟩_in_ωB97M-V": 0.76, "starts_relaxed": {"by the learned potential": 20, "by DFT": 8}, "in_ωB97X-D3(BJ)": {"parts": [{"part": "Os", "count": 1, "Hirshfeld_charge_e": 0.68, "Hirshfeld_spin": 0.53}, {"part": "O", "count": 4, "distances_Å": {"Os–O": 1.733}, "Hirshfeld_charge_e": -0.42, "Hirshfeld_spin": 0.12}], "angles_degrees": {"O–Os–O": [106, 116]}, "zero_point_energy_eV": 0.321, "harmonic_wavenumbers_cm⁻¹": "239 243 312 313 320 888 930 930 999", "atoms_Å": "Os 0.000 0.000 0.000; O 1.392 -0.908 -0.492; O 0.227 1.708 0.185; O -0.442 -0.601 1.564; O -1.176 -0.199 -1.257"}}], "notes_on_the_results": {"doubts": ["ωB97M-V's vertical ionisation energy is 0.39 eV (3%) above the measured value that our check had for this molecule. Either may be at fault.", "ωB97M-V is 0.70 eV from CCSD(T) for the anion's vertical detachment energy (and over 0.35 eV for the vertical electron affinity and 3 thresholds), so the main value is unsure.", "CCSD(T) is unsure, since its triples move it by 1.04 eV for e⁻ + OsO4 → OsO3⁻ + O (and over 0.6 eV for the vertical electron affinity, the anion's vertical detachment energy and 4 more thresholds).", "The double hybrid lies 0.69 eV outside the other functionals' range for the adiabatic ionisation energy. Either side may be wrong, as where one determinant describes a species badly.", "In the reference determinant of CCSD(T), OsO4⁺ is a mixture of spins (⟨S²⟩ is 0.99, against 0.75 for a pure doublet), which makes CCSD(T) and B2GP-PLYP-D3(BJ) less sure.", "In the reference determinant of B2GP-PLYP-D3(BJ), OsO3⁺ is a mixture of spins (⟨S²⟩ is 0.93, against 0.75 for a pure doublet), which makes B2GP-PLYP-D3(BJ) less sure.", "In the reference determinant of CCSD(T), OsO4⁺ at the neutral's structure is a mixture of spins (⟨S²⟩ is 0.96, against 0.75 for a pure doublet), which makes CCSD(T) and B2GP-PLYP-D3(BJ) less sure."]}, "run_times": ["ωB97X-D3(BJ) relaxations of a neutral species, with its vibrations, and its single points in four functionals and with spin–orbit coupling, and its ions at that structure, its Hartree–Fock orbitals and its dipole in small fields, in PySCF, 3 runs (1 to 5 atoms): 36 to 592 s each on 4 vCPUs (AMD EPYC).", "CCSD(T) in a quadruple-zeta basis, in PySCF, 12 runs (4 to 5 atoms): 77 to 1,063 s each on 16 vCPUs (AMD EPYC, Intel Xeon).", "search over the ions' shapes, conformers and spins, with the learned potential OrbMol-v2, 2 runs (4 to 5 atoms): 16 to 26 s each on 4 vCPUs (AMD EPYC).", "ωB97X-D3(BJ) relaxations of a cation, with its vibrations, and its single points in four functionals and with spin–orbit coupling, in PySCF, 3 runs (1 to 5 atoms): 7 to 751 s each on 4 vCPUs (AMD EPYC, Intel Xeon).", "ωB97X-D3(BJ) relaxations of an anion, with its vibrations, and its single points in four functionals and with spin–orbit coupling, in PySCF, 3 runs (1 to 5 atoms): 10 to 610 s each on 4 vCPUs (AMD EPYC).", "CCSD(T) in a quadruple-zeta basis, in PySCF, 3 runs (1 atoms): 5 to 10 s each on 4 vCPUs (AMD EPYC)."]}